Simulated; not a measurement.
{"formula": "LaOsSi3", "space_group": "I4mm", "property": "phonon-limited electrical resistivity", "method": {"name": "Harmonic phonons and their coupling to the electrons by linear response in r²SCAN, without spin–orbit coupling, and then the Boltzmann equation, whose result our own script scales to the converged plasma energy", "program": "dft", "known_error": "In our tests it gave 0.35 to 1.6 times the measured resistivities of 37 compounds, and typically 0.85 times."}, "notes": ["The mesh of phonons stands for a supercell 12 Å wide. The electrons' smearing of 0.4 eV, with which the phonons were calculated, can hide a weak charge-density wave. For the sums over the Fermi surface, the phonons and their coupling were interpolated onto a much denser mesh.", "The resistivity that is given without an axis is the inverse of the conductivity's mean over directions, the mean free path is a mean too, and the plasma energy a root mean square.", "Spin–orbit coupling is left out, which may matter with Os.", "In our tests on 20 superconductors, λ in r²SCAN was typically 1.5 times the value inferred from experiment."], "caution": "Some of these results are doubtful; see the notes after them.", "structure": {"cell": {"a": 4.284, "c": 9.995}, "sites": [["La", "2a", 0, 0, 0], ["Os", "2a", 0, 0, 0.3427], ["Si", "2a", 0, 0, 0.5785], ["Si", "4b", 0, 0.5, 0.2379]], "relaxed_in": "r²SCAN", "starting_structure": "a calculated one from the Materials Project"}, "values": {"resistivity_300K_microohm_cm": 32, "resistivity_by_axis_300K_microohm_cm": {"a": 38, "c": 23}, "resistivity_rise_300K_percent_per_K": 0.38, "resistivity_77K_microohm_cm": 4.1, "resistivity_of_8nm_wire_along_best_of_three_axes_300K_microohm_cm": 36, "current_weighted_mean_free_path_300K_nm": 6.3, "drude_lifetime_300K_fs": 9.1, "electronic_thermal_conductivity_by_wiedemann_franz_300K_W_per_m_K": 23, "plasma_energy_eV": 4.1, "plasma_energy_by_axis_eV": {"a": 3.6, "c": 5.0}, "root_mean_square_fermi_speed_1e6_m_per_s": 0.54, "states_of_both_spins_at_fermi_level_per_eV_per_atom": 0.41, "electron_phonon_coupling_lambda": 0.53, "transport_electron_phonon_coupling": 0.54, "phonon_energy_below_which_half_of_the_transport_coupling_lies_meV": 19, "phonon_energy_below_which_half_of_the_resistivity_at_77K_lies_meV": 15}, "ground_state": {"method": "r²SCAN", "program": "dft", "energy_above_hull_meV_per_atom": 3, "magnetic_order": "none"}, "notes_on_the_results": {"notes": ["The density of states is averaged over much less than 0.1 eV, and a mean over that range differs from it.", "In μΩ cm, the resistivity is 1207 times the transport coupling, λ_tr, over the square of the plasma energy in eV, times 0.93 for how fully 300 K excites the phonons, and times 0.90 for the rest: the current favours the states that scatter least, and the bands change within kT of the Fermi level. The rise with temperature and the value at 77 K are by Ziman's formula, which at 77 K lay 10 to 80% above the full Boltzmann equation in our tests.", "The wire is a square one along c, the best of three directions at right angles, whose walls scatter every electron diffusely. Wires in other directions may differ: in our two tests on cubic metals, they gave up to 7% more in NiAl, and about twice as much in ReO₃.", "The mean free path isn't scaled to the converged plasma energy, and its convergence with the mesh for the Fermi surface wasn't checked. With an eighth of the points on the mesh for the Fermi surface, the resistivity comes out within 1%, and the wire's differs by under 1%. The full mesh's density of states is within 3% of the converged one. The phonons' own mesh wasn't refined. At q = (0.5, 0, 0.5) in the reciprocal axes of the cell that is given, where a distortion would double the primitive cell, the phonons are merely interpolated, so an instability there could be missed."]}, "run_times": {"this_property": ["r²SCAN single point, 2 runs (5 atoms): 4 s (128 k-points) and 7 s (972 k-points) on 4 vCPUs (AMD EPYC).", "r²SCAN relaxation (5 atoms, 400 k-points, 3 steps): 10 s on 4 vCPUs (Intel Xeon 6975P-C).", "r²SCAN DFPT electron–phonon coupling with its ground state, Boltzmann resistivity and Eliashberg equations (5 atoms, 432 k-points, 16-point q-mesh, 8,192-point fine k- and q-mesh): 34 min on 16 vCPUs (AMD EPYC).", "Together these used 9.1 vCPU-hours."]}}